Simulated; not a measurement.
{"material": "amorphous Zr₈₆Bi₉Ti₅ oxide", "nominal_atomic_percent": {"Bi": 3.05, "O": 66.16, "Ti": 1.69, "Zr": 29.1}, "how_its_cells_were_made": "The learned potential PET-MAD-S 1.6 cooled 6 melts of about 100 atoms (starting temperature 3400 to 4100 K) at 78 to 230 K/ps, with its pressure corrected to DFT's, to 45% of their starting temperature, and then to 300 K in a few ps. VASP, in r²SCAN+rVV10 without spin, then relaxed each glass's atoms and volume at 0 K. Springs kept the hot anions from pairing. So fast a quench leaves more disorder than a real glass has, and the composition may really crystallise or unmix.", "cell": "Number 1 of 6. One cell's values scatter about the glass's.", "atoms_in_the_cell": {"Bi": 4, "O": 66, "Ti": 1, "Zr": 29}, "structure": {"method": "A learned potential's quench, last relaxed in r²SCAN+rVV10 by our DFT code.", "cubic_cell_side_angstrom": 10.758, "positions_angstrom": {"Bi": [[7.39, 6.08, 10.07], [0.13, 4.05, 7.9], [7.9, 8.47, 7.29], [9.8, 7.78, 2.23]], "O": [[8.86, 3.47, 0.24], [8.8, 4.46, 3.32], [6.52, 4.25, 5.57], [4.37, 2.22, 8.28], [8.29, 9.28, 1.53], [3.43, 7.7, 8.22], [9.57, 1.33, 5.32], [6.96, 3.62, 8.76], [4.02, 0.3, 6.46], [7.46, 1.11, 9.2], [1.77, 1.56, 3.9], [6.52, 1.71, 6.8], [0.88, 4.02, 3.58], [10.0, 6.76, 7.83], [1.32, 8.76, 5.73], [7.49, 2.15, 4.05], [9.99, 2.27, 8.8], [0.63, 5.94, 1.76], [3.57, 4.05, 3.24], [0.25, 8.37, 0.36], [3.96, 8.61, 5.92], [1.68, 5.77, 6.91], [3.95, 6.17, 5.17], [9.62, 5.63, 5.25], [3.8, 10.16, 8.89], [8.77, 8.23, 9.68], [3.25, 9.99, 3.89], [6.25, 9.79, 6.61], [2.98, 1.14, 1.57], [5.25, 9.67, 1.02], [5.94, 7.27, 8.65], [0.91, 9.0, 8.54], [1.19, 3.26, 6.04], [1.1, 6.38, 9.79], [3.55, 6.74, 2.33], [0.73, 3.24, 0.8], [8.18, 1.07, 0.95], [6.11, 4.57, 0.24], [6.07, 7.23, 0.66], [1.43, 0.41, 6.64], [9.87, 2.27, 2.67], [6.56, 10.48, 3.22], [5.91, 2.54, 1.93], [1.63, 8.49, 2.61], [4.49, 5.22, 7.71], [4.63, 1.33, 4.02], [2.82, 8.89, 0.14], [5.21, 8.35, 3.83], [9.19, 3.48, 6.57], [10.34, 10.3, 3.7], [6.34, 9.64, 9.39], [9.96, 10.67, 9.96], [5.14, 1.43, 10.55], [8.95, 6.18, 0.97], [1.49, 6.49, 4.42], [7.8, 7.33, 3.32], [6.84, 6.94, 6.02], [3.98, 3.3, 5.7], [1.6, 1.23, 9.77], [2.28, 3.8, 8.92], [6.06, 5.04, 3.12], [3.69, 6.34, 10.57], [0.54, 0.31, 1.24], [3.41, 3.71, 0.74], [9.08, 10.53, 7.3], [9.47, 8.47, 5.67]], "Ti": [[10.56, 7.68, 9.31]], "Zr": [[9.99, 3.3, 4.64], [7.62, 5.74, 4.5], [3.08, 7.85, 4.06], [4.71, 8.42, 10.0], [4.69, 5.16, 1.59], [8.57, 0.83, 3.09], [6.92, 2.68, 10.69], [6.46, 8.49, 2.29], [2.0, 7.13, 0.94], [2.68, 9.51, 7.22], [4.97, 7.0, 6.78], [8.11, 10.1, 10.38], [5.17, 10.17, 4.86], [8.51, 1.73, 7.38], [2.12, 2.97, 2.28], [5.55, 0.42, 8.22], [4.94, 0.75, 1.84], [2.76, 1.68, 5.64], [10.46, 10.28, 5.82], [0.15, 6.98, 5.94], [9.96, 4.49, 1.69], [5.71, 3.14, 4.0], [5.63, 3.57, 7.29], [1.29, 10.09, 10.29], [10.19, 1.79, 0.05], [1.48, 10.5, 2.89], [3.23, 2.33, 9.98], [2.44, 4.82, 5.04], [2.79, 5.75, 8.78]]}}, "density": {"method": "The volume that VASP's r²SCAN+rVV10 gave after the learned potential's quench.", "known_error": "It was 4% from the measured density (root mean square) in 45 oxide glasses and dense films.", "g_per_cm3": 6.12}, "thermal_conductivity": {"method": "Calculated by the harmonic theory of Allen and Feldman, in r²SCAN+rVV10 without spin, by our plane-wave PAW DFT code. That relaxed the cell's atoms again at its volume, to 0.003 eV/Å, and found its force constants by perturbation theory, at 500 eV and Γ. They were interpolated to 4×4×4 wavevectors, with the long-ranged forces of the Born charges. A mode's diffusivity sums its couplings to the others by the heat flux, and we gave that sum's delta function a Gaussian's standard deviation of 1.1 meV, which is four spacings of the lower half of the modes. The modes have Bose–Einstein statistics, and the structure is frozen at every temperature. Anharmonicity, the long free paths of sound waves, any electrons' heat and a film's interfaces are left out.", "known_error": "It usually reads low, and it failed its check on films. For about 55 bulk oxide glasses at room temperature, it gave a median 0.8 of the measured value, and 0.65 to 1.1 for eight in ten. About a quarter of those were measured as diffusivities, which we multiplied by our own heat capacities. For 19 oxide and nitride films the median was 0.8 too, but that range was 0.5 to 1.6, and it predicted the changes between one laboratory's films no better than assuming none. In–Zn and In–Ga–Zn oxides read 0.45 to 0.75, and no oxide of Hf or Zr could be checked. Other temperatures are nearly unchecked, and the cold values can be much lower still, as Si₃N₄'s was at 100 K.", "at_300_k_w_per_m_k": 0.979, "along_x_y_and_z_at_300_k_w_per_m_k": [0.942, 1.05, 0.942], "by_temperature_w_per_m_k": {"100 K": 0.464, "150 K": 0.667, "200 K": 0.811, "250 K": 0.91, "300 K": 0.979, "400 K": 1.06, "500 K": 1.11, "600 K": 1.13}}, "dielectric_response": {"method": "Perturbation theory in r²SCAN+rVV10 by our DFT code, on a shifted 2×2×2 mesh, with the ions' part from the harmonic modes at Γ. One soft mode can dominate that part in a cell.", "known_error": "These weren't themselves checked against measurements. In 356 oxide cells both constants were a median 2% above those of a method in VASP, whose static constant erred by about 25% against measured oxides. That one was 1.6 to 1.8 times too high for five of nine films with much La or Zr, and only 0.4 to 0.6 of the four highest measured constants, those of Nb₂O₅, SrTa₂O₆, LaLuO₃ and a bismuth borate.", "electronic_dielectric_constant": 5.04, "static_dielectric_constant": 29.1, "mean_born_charges_e": {"Bi": 4.57, "O": -2.67, "Ti": 4.82, "Zr": 5.27}}, "notes_on_the_results": {"remarks": ["2 of the 6 melts showed Bragg peaks at first, and ended amorphous only when cooled again, faster."]}, "run_times": ["r²SCAN+rVV10 relaxation, perturbation theory with a field and Allen–Feldman sums in our DFT code (100 atoms): 666 s on 16 vCPUs (AMD EPYC)."]}